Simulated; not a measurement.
{"reaction": "MoCl2 → MoCl + Cl", "what": "Loss of Cl from molybdenum dichloride as a radical, in the gas", "about": "Each species is calculated as one uncharged molecule in vacuum, in its lowest form found, whatever its form in a real solid, liquid or vapour. Molecules are chosen to fill series, and some have never been made.", "series": ["Loss of Cl from MCl2 as a radical, in the gas", "Loss of X from MoX2 as a radical, in the gas", "Loss of Cl from MoClₙ as a radical, in the gas"], "method": {"program": "The DFT code, in Gaussian basis sets, with all electrons and scalar relativity (X2C).", "structures": "Shapes, conformers and spins were searched with the learned potential OrbMol-v2. The lowest few of each spin were then relaxed in PBE0-D3(BJ), which also gave the harmonic vibrations. That used x2c-TZVPPall on C and H, and the energies' basis on other atoms.", "energies": "Single points on those structures, each with a search for lower electronic states, in x2c-TZVPPall (quadruple zeta from K on) with added diffuse functions, and with no counterpoise correction. Open shells are unrestricted, and so is a singlet where that lowers it. Each species has the spin that is lowest in ωB97M-V, which is the main method. ωB97M(2) is a double hybrid. Its second-order term can fail badly for a partly filled d shell, above all in the first row.", "CCSD(T)": "On restricted Hartree–Fock orbitals, in x2c-TZVPPall, plus MP2's change on going to x2c-QZVPPall with added diffuse functions. Hf to Hg instead have cc-pwCVTZ-PP and cc-pwCVQZ-PP, with core potentials. The valence is correlated, with any shells just under it, and the rest is frozen. It isn't extrapolated to a complete basis.", "thermal_terms": "An ideal gas at 1 bar, of rigid rotors with PBE0-D3(BJ)'s unscaled harmonic vibrations. The entropy of modes under about 100 cm⁻¹ is damped by Grimme's formula. Only one conformer counts, so entropies and free energies of floppy molecules are rough. All the methods share these terms, and the spin–orbit shift.", "charges_and_bond_orders": "Intrinsic charges and spin populations come from the DFT code's own form of intrinsic atomic orbitals, and bond orders are Wiberg–Mayer indices in similar orbitals.", "spin_orbit_coupling": "Its shift is that of self-consistent two-component PBE0, in a triple-zeta basis with spin–orbit core potentials on heavy atoms. A light degenerate radical has its first-order lowering instead, and a free F, Cl or Br atom has its hydride's shift plus that lowering (an atom's from the DFT code's built-in PBE atom)."}, "check_against_measurements": "On 30 measured transition metals' bond enthalpies (nearly all to F, Cl or methyl, and none of them to Zr or Hf), ωB97M-V is off by a mean of 18 kJ/mol (4.8%), and passes the marks that were set beforehand. Its changes between like molecules are 23% off, and 47 of the 49 clear ones have the right sign. The other methods' mean errors are PBE0-D3(BJ) 3.7%, r²SCAN-D4 6.2%, ωB97M(2) 5.3%, CCSD(T) 3.8% on 25. CCSD(T)'s leaves out 1 case with a free Cu atom or opposed spins, withheld by a rule made after this check showed that such values can be far off.", "check_of_the_search": "Of 139 random reactions that were searched again, with 2.5 times the effort and other random starts, 0 of 263 species and 2 of 32 saddles came out over 4 kJ/mol lower. The largest fall in a barrier was 41 kJ/mol (13%). The reaction enthalpies moved by a mean of 0.1 kJ/mol (0.04%). That leaves out 1 whose repeat hadn't ended.", "products_less_reactants": {"enthalpy_at_298_K_kJ_per_mol": {"ωB97M-V": 384.6, "PBE0-D3(BJ)": 380.4, "r²SCAN-D4": 386.4, "ωB97M(2)": 387.8, "CCSD(T)": 378.3}, "agreement": "The 5 values agree on its sign. They span 10 kJ/mol, or 2% of ωB97M-V's.", "its_parts_kJ_per_mol": {"ωB97M-V electronic energy": 388.7, "spin–orbit shift": -3.4, "PBE0-D3(BJ) zero-point energy": -3.0, "heating to 298 K": 2.2}, "PBE0-D3(BJ)_entropy_at_298_K_J_per_mol_K": 110, "ωB97M-V_Gibbs_energy_at_1_bar_kJ_per_mol": {"298 K": 352, "500 K": 328, "700 K": 305}, "D3(BJ)_dispersion's_part_of_PBE0's_value_kJ_per_mol": 4.3}, "the_broken_bond_in_PBE0-D3(BJ)": {"ligand": "Cl", "distances_Å": {"Mo–Cl": 2.263}, "bond_order": 0.94, "relaxed_force_constant_N_per_m": 241, "ligand's_intrinsic_charge_e": -0.41, "ligand's_Bader_charge_e": -0.58, "electronic_energy_to_part_the_unrelaxed_fragments_kJ_per_mol": 385, "their_relaxation_afterwards_kJ_per_mol": {"the rest": 0, "the ligand": 0}}, "ceilings_on_the_rate": {"method": "A rough ceiling, as no path was searched: the equilibrium constant, times the rate at which the two products would rejoin if every collision of hard spheres 5 Å across did so, and at most kT/h. A barrier to rejoining, a change of spin or the need to line up makes the real rate lower, perhaps by powers of ten. It's the forward rate alone, in the high-pressure limit, so a small molecule at a reactor's pressure can be far slower, and a surface far faster. The rates aren't checked against measurements, and an error of 10 kJ/mol changes one 8-fold at 300 °C. The methods share their entropies, whose error can be tenfold too, and isn't in the spread.", "200 °C": {"log10_of_the_rate_per_s": {"ωB97M-V": -26.7, "PBE0-D3(BJ)": -26.3, "r²SCAN-D4": -26.9, "ωB97M(2)": -27.1, "CCSD(T)": -26.1}, "spread_across_methods_in_powers_of_ten": 1.0, "in_ωB97M-V": {"set_by": "the products' parting", "ΔH_kJ_per_mol": 385, "log10_of_the_prefactor_of_exp(−ΔH/RT)_per_s": 15.8}}, "300 °C": {"log10_of_the_rate_per_s": {"ωB97M-V": -19.3, "PBE0-D3(BJ)": -19.0, "r²SCAN-D4": -19.5, "ωB97M(2)": -19.6, "CCSD(T)": -18.8}, "spread_across_methods_in_powers_of_ten": 0.9, "in_ωB97M-V": {"set_by": "the products' parting", "ΔH_kJ_per_mol": 385, "log10_of_the_prefactor_of_exp(−ΔH/RT)_per_s": 15.8}}, "400 °C": {"log10_of_the_rate_per_s": {"ωB97M-V": -14.1, "PBE0-D3(BJ)": -13.8, "r²SCAN-D4": -14.3, "ωB97M(2)": -14.4, "CCSD(T)": -13.6}, "spread_across_methods_in_powers_of_ten": 0.7, "in_ωB97M-V": {"set_by": "the products' parting", "ΔH_kJ_per_mol": 386, "log10_of_the_prefactor_of_exp(−ΔH/RT)_per_s": 15.8}}}, "species": [{"species": "MoCl2", "name": "molybdenum dichloride", "formula": "Cl2Mo", "spin": "quintet", "⟨S²⟩_in_ωB97M-V": 6.014, "spins_tried": ["singlet", "triplet", "quintet"], "starts_relaxed": {"by the learned potential": 26, "by DFT, until clearly higher": 9}, "in_PBE0-D3(BJ)": {"bonds_to_the_centre": [{"ligand": "Cl", "count": 2, "distances_Å": {"Mo–Cl": 2.263}, "bond_order": 0.94, "relaxed_force_constant_N_per_m": 241, "ligand's_intrinsic_charge_e": -0.41}], "angles_degrees": {"Cl–Mo–Cl": [130]}, "centre's_charge_e": {"intrinsic": 0.82, "Bader": 1.15}, "centre's_intrinsic_spin_population": 3.93, "dipole_moment_D": 2.56, "highest_filled_level_eV": -6.72, "orbital_gap_eV": 3.21, "zero_point_energy_kJ_per_mol": 5.2, "entropy_at_298_K_J_per_mol_K": 314, "strongest_harmonic_infrared_bands_[cm⁻¹,km/mol]": [[375, 20], [419, 106]], "atoms_Å": "Mo 0.000 0.000 0.000; Cl 1.578 1.509 -0.592; Cl -2.187 -0.127 -0.564"}}, {"species": "MoCl", "name": "molybdenum monochloride", "formula": "ClMo", "spin": "sextet", "⟨S²⟩_in_ωB97M-V": 8.759, "spins_tried": ["doublet", "quartet", "sextet"], "starts_relaxed": {"by the learned potential": 30, "by DFT, until clearly higher": 3}, "in_PBE0-D3(BJ)": {"bonds_to_the_centre": [{"ligand": "Cl", "count": 1, "distances_Å": {"Mo–Cl": 2.288}, "bond_order": 0.92, "relaxed_force_constant_N_per_m": 212, "ligand's_intrinsic_charge_e": -0.47}], "centre's_charge_e": {"intrinsic": 0.47, "Bader": 0.62}, "centre's_intrinsic_spin_population": 4.96, "dipole_moment_D": 4.49, "highest_filled_level_eV": -6.09, "orbital_gap_eV": 3.47, "zero_point_energy_kJ_per_mol": 2.2, "entropy_at_298_K_J_per_mol_K": 259, "strongest_harmonic_infrared_bands_[cm⁻¹,km/mol]": [[373, 57]], "atoms_Å": "Mo 0.000 0.000 0.000; Cl -2.256 0.000 -0.381"}}, {"species": "Cl", "name": "chlorine atom", "formula": "Cl", "smiles": "[Cl]", "spin": "doublet", "⟨S²⟩_in_ωB97M-V": 0.752}], "run_times": ["search over shapes, conformers and spins, with the learned potential OrbMol-v2, 2 runs (2 to 3 atoms): 10 s each on 4 vCPUs (AMD EPYC, Intel Xeon).", "PBE0-D3(BJ) relaxations and vibrations, in the DFT code, 3 runs (1 to 3 atoms): 5 to 690 s each on 4 vCPUs (AMD EPYC, Intel Xeon).", "single points in four functionals, with PBE0's charges and bond orders, in the DFT code, 3 runs (1 to 3 atoms): 7 to 46 s each on 4 vCPUs (AMD EPYC, Intel Xeon).", "PBE0 single points without and with spin–orbit coupling, in the DFT code, 3 runs (2 to 3 atoms): 3 to 18 s each on 4 vCPUs (AMD EPYC).", "CCSD(T) in a triple-zeta basis, and MP2 in a quadruple-zeta one, in the DFT code (3 atoms): 31 s on 8 vCPUs (AMD EPYC).", "CCSD(T) in a triple-zeta basis, and MP2 in a quadruple-zeta one, in the DFT code, 2 runs (1 to 2 atoms): 4 to 21 s each on 4 vCPUs (AMD EPYC).", "PBE0-D3(BJ) single points of the two unrelaxed fragments, in the DFT code (2 atoms): 6 s on 4 vCPUs (AMD EPYC)."]}